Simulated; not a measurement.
{"formula": "Cr2AlC", "space_group": "P6_3/mmc", "property": "the elastic constants, and the bulk, shear and Young's moduli", "method": {"name": "small strains, starting from the crystal as relaxed in rev-vdW-DF2", "program": "VASP 6.6.1", "run_in": "rev-vdW-DF2", "as_run": ["VASP strained the relaxed crystal, in rev-vdW-DF2."], "in_general": "The cell is strained slightly along each independent direction, its atoms are relaxed, and the elastic constants are read from the stresses, in the ground state's own method and magnetic order. The moduli are Hill's means for a dense polycrystal at 0 K. They say how a perfect crystal gives at first, and nothing of when it yields or breaks. Our DFT code, VASP or ABINIT gives the forces and stresses, and our own scripts fit the constants to them. Outside our DFT code they also relax the atoms, and they correct VASP's stress for its cutoff."}, "notes": ["VASP strained the relaxed crystal, in rev-vdW-DF2."], "values": {"bulk_modulus_in_GPa": 181, "shear_modulus_in_GPa": 135, "Young's_modulus_in_GPa": 324}, "structure": {"cell": {"a": 2.834, "c": 12.647}, "sites": [["Cr", "4f", "1/3", "2/3", 0.5849], ["Al", "2c", "1/3", "2/3", 0.25], ["C", "2a", 0, 0, 0]], "relaxed_in": "rev-vdW-DF2", "starting_structure": "a calculated one from the Materials Project"}, "notes_on_the_results": {"notes": ["Elastic constants in GPa (atoms relaxed under strains of about 2%, x along a and y in the plane of a and b, averaged over magnetic domains): C₁₁ = 355, C₁₂ = 71.4, C₁₃ = 105, C₃₃ = 356, C₄₄ = 136.", "A polycrystal, by Hill's mean: bulk modulus 181 GPa, shear modulus 135 GPa, Young's modulus 324 GPa, Poisson's ratio 0.20."]}, "run_times": {"this_calculation": ["The learned potential PET-OMat, finite-difference Hessian to precondition DFT's relaxation, 7 runs (16 atoms): 10 to 11 s each on 4 vCPUs (Intel Xeon), summing to 71 s.", "VASP, rev-vdW-DF2 relaxation in a fixed cell for the elastic constants, 7 runs (16 atoms, 1,200 k-points, spin-polarised): from 22 min (2 steps) to 93 min (3 steps) on 32 vCPUs, summing to 8.3 h.", "Together these used 266 vCPU-hours."]}}